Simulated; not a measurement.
{"formula": "Cu2BeSnSe4", "space_group": "I-4", "property": "point defect", "of": {"defect": "Al on Be's site"}, "method": {"name": "DD-RSH-CAM supercell at one k-point, with the atoms held where r²SCAN left them after a search in PBEsol, and corrected for its size", "program": "VASP 6.6.1, with our DFT code for the band gap and the permittivities, and pydefect 0.10.1 for the correction", "known_error": "Seventeen donors' levels were 0.19 eV from measured ones on average, but the six deeper than 0.1 eV were 0.4 off and the worst 1.7."}, "notes": ["Those differ slightly, which adds to the error of any difference between the runs, and can by itself fail a check.", "Only the nearest neighbours are listed, so longer bonds may be left out.", "A shallow level's depth isn't the hybrid's own, since the model takes its mass and permittivity from the study in r²SCAN.", "The remaining notes are on the crystal's structure and ground state.", "r²SCAN puts Cu's and Ag's filled d levels too high, so such a compound's gap is typically 0.6 to 1.1 eV too narrow, and can close."], "caution": "Some of these results are doubtful; see the notes after them.", "values": {"host_band_gap_eV": 1.53, "stable_charges": [1, 0], "transition_levels": [{"charges": "+1/0", "above_valence_band_eV": 1.52, "below_conduction_band_eV": 0.01, "kind": "shallow donor"}]}, "structure": {"cell": {"a": 5.593, "c": 11.016}, "sites": [["Cu", "2a", 0, 0, 0], ["Cu", "2c", 0, 0.5, 0.25], ["Be", "2b", 0, 0, 0.5], ["Sn", "2d", 0, 0.5, 0.75], ["Se", "8g", 0.224, 0.2507, 0.3871]], "relaxed_in": "r²SCAN", "starting_structure": "a calculated one, made by putting other elements into a structure from the Materials Project or the Crystallography Open Database and relaxing it with the learned potential PET-OMat"}, "ground_state": {"method": "r²SCAN", "program": "our DFT code", "energy_above_hull_meV_per_atom": 18, "magnetic_order": "none"}, "notes_on_the_results": {"notes": ["Charges from +1 to −1 were calculated, in a supercell of 48 atoms whose images lie 10.4 Å apart. There, at one mean-value k-point, away from Γ, VASP relaxed ten defect structures with PBEsol, and then, with r²SCAN, the best at each charge that the defect held. A relaxation stops, often at its first step in the second functional, once it is predicted to gain under 4 meV more in the first or 8 meV in the second, and that gain is counted. One that runs out of steps may have up to 50 meV left. The size correction (after Kumagai and Oba) uses a static permittivity of 11.9 to 12.5 by axis, from our DFT code's perturbation theory with r²SCAN. That functional gives this crystal a direct gap of only 0.48 eV, so the permittivity is a rough one, from a coarse k-mesh that avoids the points of high symmetry.", "VASP then ran DD-RSH-CAM on two of the defect's structures and on the perfect cell, with the atoms held. Those are the states that were stable in r²SCAN or might become so, and the hybrid hasn't tested any other charge. The valence-band top is the perfect cell's highest level, moved by r²SCAN's step from its k-point to the true top, and the gap of 1.5 eV is DD-RSH-CAM's by our DFT code. These values leave out spin–orbit coupling, which narrows the ground state's gap by 0.03 eV. DD-RSH-CAM's share of exact exchange falls from 100% at short range to 9% at long range, which is the inverse of the crystal's electronic permittivity, and is half way between at 0.4 Å. In our tests DD-RSH-CAM gives Cu₂O its measured gap, but makes those of CuCl, CuBr and CuI 0.5 to 0.8 eV too wide.", "As the Fermi level rises through the gap, the defect's charge goes from +1 to 0. (+1/0) is shallow: no deeper state of its electron was found, and a hydrogen-like model with a calculated band mass of 0.14 free-electron masses binds it by roughly 0.013 eV. No negative state was found to be stable in the gap.", "Counting from the valence-band top, the study from r²SCAN's energies, in HSE06's gap of 1.2 eV, has (+1/0) shallow, about 0.013 eV from the conduction-band bottom by a hydrogen-like model.", "At a charge of +1, it has 4 Se at 2.39 Å, where Be had 4 Se at 2.25 Å.", "In DD-RSH-CAM some of the charge is in a band at a charge of 0, so that state is left out.", "At a charge of −1 the extra electrons spread widely from each of the search's usual starting structures that settled in PBEsol, whose conduction band lies too low. So four distorted starting structures were relaxed again at a k-point where that band lies 0.24 eV higher. The lowest structure that kept those electrons localised gave no such state back at the usual k-point, with its atoms held. A DX centre isn't ruled out.", "These further numbers aren't settled. A state at a charge of 0 isn't counted, since some of the charge is in a band. If it is counted, then by DD-RSH-CAM's own states, at +1 and 0, (+1/0) lies 0.29 eV inside the conduction band. The energy of so spread an electron depends on the cell. At its one k-point, the perfect crystal's lowest empty level lies 0.54 eV above the conduction-band bottom, and the electron gains up to 0.17 eV by exchange with itself."]}, "run_times": {"this_property": ["Our DFT code, r²SCAN DFPT permittivity and Born charges with their ground state (8 atoms, 245 k-points, further k-points of its own for the field's response): 88 s on 16 vCPUs (AMD EPYC).", "Our DFT code, RPA@r²SCAN dielectric matrix at one q-point with its ground state (8 atoms, 4 k-points, 719 empty bands, 150 eV screening cutoff): 12 s on 16 vCPUs (AMD EPYC).", "Our DFT code, DD-RSH-CAM single point (8 atoms, 5×5×5 k-mesh): 77 s on 16 vCPUs (Intel Xeon).", "Our DFT code, DD-RSH-CAM's screened stand-in single point with band energies (8 atoms, 5×5×5 k-mesh, bands at 1 k-point): 88 s on 16 vCPUs (AMD EPYC).", "Our DFT code, r²SCAN single point (8 atoms, 4×4×4 k-mesh): 7 s on 4 vCPUs (AMD EPYC).", "Our DFT code, HSE06 single point with band energies (8 atoms, 5×5×5 k-mesh, bands at 1 k-point): 70 s on 16 vCPUs (AMD EPYC).", "Our DFT code, r²SCAN single point with band energies (8 atoms, 128 k-points, bands at 4 k-points): 10 s on 4 vCPUs (AMD EPYC).", "Our DFT code, r²SCAN DFPT permittivity and Born charges with their ground state (8 atoms, 4×4×4 k-mesh): 12 min on 4 vCPUs (AMD EPYC).", "Our DFT code, r²SCAN DFPT Γ-point phonons with their ground state (8 atoms, 4×4×4 k-mesh): 11 min on 16 vCPUs (AMD EPYC).", "pydefect, finite-size charge corrections, 11 runs: 2 to 3 s each on 4 vCPUs (AMD EPYC), summing to 24 s.", "Its runs, timed or not, include those on the perfect crystal, and the semilocal search for the defect's structures."]}}